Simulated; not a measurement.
{"formula": "DyCuGe", "space_group": "P6_3mc", "property": "sound speeds, the Debye temperature, and rough estimates of the thermal conductivity", "method": {"name": "Christoffel's equation for sound, starting from the crystal as relaxed in AM05", "program": "VASP 6.6.1", "run_in": "AM05", "by_quantity": ["Debye temperature, longitudinal speed of sound, transverse speed of sound: AM05, from the elastic constants"], "in_general": "The elastic constants, from strained cells in the ground state's own method, give the speeds and the Debye temperature. Cahill's model gives the conductivity of a glass, and Slack's formula a rough one for the crystal, with no scattering calculated and the anharmonicity guessed from Poisson's ratio. In our test on 51 measured crystals, with r²SCAN's elastic constants, Slack's was typically off by a factor of 2.6, either way. The ground state's own program gives the stresses. Our own scripts fit the elastic constants to them, and apply the published formulas.", "caveats": ["Our PAW files hold the 4f electrons of Dy in the core, as those of a trivalent ion, so its 4f moments and levels are left out unless a method treats that shell by name."]}, "values": {"longitudinal_sound_speed_of_a_polycrystal_in_km/s": 4.52, "shear_sound_speed_of_a_polycrystal_in_km/s": 2.67, "Debye_mean_of_the_sound_speeds_in_km/s": 2.93, "highest_sound_speed_in_any_direction_in_km/s": 4.8, "lowest_sound_speed_in_any_direction_in_km/s": 2.17, "acoustic_impedance_of_a_polycrystal_in_MRayl": 41.3, "Debye_temperature_from_the_elastic_constants_in_K": 333, "least_lattice_thermal_conductivity_at_300_K_by_Cahill's_model_in_W/(m_K)": 0.74, "lattice_thermal_conductivity_at_300_K_by_Slack's_formula_in_W/(m_K)": null}, "structure": {"cell": {"a": 4.213, "c": 7.06}, "sites": [["Dy", "2a", 0, 0, 0], ["Cu", "2b", "1/3", "2/3", 0.2151], ["Ge", "2b", "1/3", "2/3", 0.7748]], "relaxed_in": "AM05", "starting_structure": "a calculated one from the Materials Project"}, "notes_on_the_results": {"notes": ["Sound, from the elastic constants by VASP's AM05: in a polycrystal 4.52 km/s lengthwise and 2.67 in shear, from a bulk modulus of 99.9 GPa, a shear modulus of 65.2 GPa and a density of 9.14 g/cm³. Its acoustic impedance is 41.3 MRayl.", "The three waves' speeds in km/s are 4.77, 2.97 and 2.75 along a; 3.56, 2.97 and 2.97 along c. Over all directions they range from 2.17 to 4.80.", "Debye temperature: 333 K, from a mean speed of 2.93 km/s, which is over the single crystal's directions and weights the slowest waves most.", "Cahill's model gives 0.74 W/(m K) at 300 K for the conductivity that its lattice would have as a glass, which is roughly the least that it could have.", "In AM05 it is a metal, whose electrons carry and scatter heat, so Slack's estimate is left out."]}, "run_times": {"this_calculation": ["The learned potential PET-OMat, finite-difference Hessian to precondition DFT's relaxation, 4 runs (6 atoms): 10 to 13 s each on 4 vCPUs (Intel Xeon), summing to 46 s.", "VASP, AM05 relaxation in a fixed cell for the elastic constants, 4 runs (6 atoms, 2,560 k-points): from 3.5 min (2 steps) to 30 min (3 steps) on 16 vCPUs, summing to 55 min.", "Together these used 15 vCPU-hours."]}}